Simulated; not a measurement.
{"formula": "Rb3Hg2MnCl9", "space_group": "P-3m1", "property": "refractive index and optical absorption", "method": {"name": "r²SCAN+U+rVV10 by independent particles, moved to HSE06's gap, without excitons, local fields, phonons or spin–orbit coupling", "program": "dft", "known_error": "We have no test on magnets, and in our tests on 54 other crystals with direct gaps over 1.2 eV, it missed the refractive index measured below the gap by 3% on average."}, "notes": ["In a magnet one shift for all transitions is crude, and those within an ion's own shell, which colour many such crystals, are missing. If p, d or f levels of Hg form a band edge, spin–orbit coupling mixes them, which can brighten a weak or forbidden transition, though not one that parity forbids, and can shrink the spread between polarisations.", "HSE06 can hold up moments and open a false gap in a compound that is really a metal, as many with one d electron or a mixed valence are.", "The onsets share the error of HSE06's gap. We have no test on such magnets, and in our tests on 44 magnetic insulators of 3d metals HSE06 missed the measured gap by 0.7 eV on average.", "The remaining notes are on the crystal's structure and ground state.", "A non-collinear magnetic order, of which none was calculated, may be lower.", "In our tests on five chlorides and bromides, the gap in r²SCAN with a U was up to 1.5 eV too narrow.", "r²SCAN+U+rVV10 can choose the wrong magnetic order, or give one to a crystal that really has none."], "caution": "Some of these results are doubtful; see the notes after them.", "values": {"refractive_index_at_long_wavelengths": 1.9, "electronic_permittivity": 3.61, "refractive_index_at_589_nm": 2.01, "refractive_index_at_589_nm_by_polarisation": {"across c": 2.01, "along c": 1.99}, "birefringence_at_long_wavelengths": 0.007, "birefringence_at_589_nm": 0.032, "abbe_number": null, "onset_of_direct_absorption_at_1_per_μm_eV": 2.55, "onset_above_band_gap_eV": 1.4, "onset_of_direct_absorption_at_10_per_μm_eV": 3.34, "direct_absorption_at_589_nm_per_μm": 0.37, "efficiency_of_an_ideal_solar_cell_0.5_μm_thick_by_direct_absorption_percent": 6.7}, "structure": {"cell": {"a": 7.313, "c": 8.964}, "sites": [["Rb", "1a", 0, 0, 0], ["Rb", "2d", "1/3", "2/3", 0.3319], ["Hg", "2d", "1/3", "2/3", 0.8262], ["Mn", "1b", 0, 0, 0.5], ["Cl", "3e", 0.5, 0, 0], ["Cl", "6i", 0.1618, 0.8382, 0.6603]], "relaxed_in": "r²SCAN+U+rVV10 (U = 1.7 eV on Mn)", "starting_structure": "a calculated one from the Alexandria database"}, "ground_state": {"method": "r²SCAN+U+rVV10", "program": "dft", "energy_above_hull_meV_per_atom": 31, "magnetic_order": "antiferromagnetic"}, "notes_on_the_results": {"notes": ["Every transition is moved up by 0.69 eV, which makes the least direct gap 1.62 eV, as in HSE06. The band gap in HSE06 is 1.15 eV, and without phonons nothing is absorbed between the two.", "The transition across r²SCAN+U+rVV10's least direct gap is forbidden or nearly so: its Kane energy 2|p|²/m is under 0.01 eV. The first transition at that point whose mean Kane energy is 1 eV or more lies 1.47 eV higher.", "Direct absorption that is under 1 per μm, but can still matter in a thick piece, begins at the least direct gap of 1.62 eV.", "Some polarisation reaches 1 per μm at 2.30 eV, and at 2.79 eV all of them do, a spread of 0.49 eV. By axis, it is first reached at 2.44 eV across c and 2.78 eV along c.", "Up to 9 eV, the mean ε₂, smoothed by 0.1 eV, has peaks of 2.0 at 4.3 eV, 1.9 at 5.4 eV, 2.3 at 6.8 eV and 2.1 at 8.0 eV.", "Light of 589 nm lies above the direct gap, so the index there is the real part of a complex one, which we haven't tested and which can change fast with the wavelength. The mean index rises by 0.0832 from 656 to 486 nm, for an Abbe number of 12.1, which doesn't count, since the crystal absorbs at or near those wavelengths.", "Sunlight (AM1.5G) offers 42.3 mA/cm² above the band gap of 1.15 eV, of which a film 500 nm thick on a mirror, with no reflection at its front, absorbs 8.9 by direct transitions. With only the radiative loss of a perfect absorber with that gap, a film's efficiency would be 6.7%. With so indirect a gap a real film also absorbs with a phonon's help, as silicon does, and could be far more efficient.", "The order of its spins splits polarisations that the given structure makes alike, so the spread of the onsets is unsure, and the birefringence may owe something to that order."]}, "run_times": {"this_property": ["HSE06 single point with band energies (30 atoms, 12 k-points, bands at 5 k-points, spin-polarised): 2.4 min on 32 vCPUs (Intel Xeon).", "r²SCAN+U+rVV10 single point with independent-particle optics (30 atoms, 72 k-points, 302 bands, k·p interpolation between the k-points, spin-polarised): 5.6 min on 16 vCPUs (Intel Xeon).", "r²SCAN+U+rVV10 single point with independent-particle optics (30 atoms, 72 k-points, 1 k-point for the optics, 56 empty bands, spin-polarised): 2.0 min on 16 vCPUs (Intel Xeon).", "Together these used 3.3 vCPU-hours."]}}